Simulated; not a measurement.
{"formula": "Pu(PO4)F", "space_group": "Pnma", "property": "magnetic ground state among collinear orders", "method": {"name": "r²SCAN+U (U = 1 eV on Pu)", "program": "dft", "known_error": "Our tests don't give its error for the magnetic order of a compound of Np or Pu, and it can choose the wrong order, or give one to a crystal that really has none."}, "notes": ["The moments are spins alone, and a site's is that within a sphere whose radius is about 0.4 of its atom's shortest bond.", "The values with spin–orbit coupling rest on a further run, with no atom moved and the spins started along c. All the others leave it out. A small change in an actinide's spin doesn't show that the coupling matters little.", "The moments on plutonium are the spins alone, without the orbital moment, which opposes the spin and is usually as large or larger. The real moments on plutonium, and their order, may be quite different, or they may vanish."], "caution": "Some of these results are doubtful; see the notes after them.", "values": {"magnetic_order": "ferromagnetic", "kind_of_order_is_decided_in_this_method": false, "net_moment_μB_per_formula_unit": 4.0, "magnetisation_T": 0.49, "site_moments_μB": {"Pu": 3.54}, "with_spin_orbit": {"sizes_of_spin_moments_μB": {"Pu": 3.38}, "net_spin_moment_μB_per_formula_unit": 3.85}, "without_it_on_the_same_k_points": {"sizes_of_spin_moments_μB": {"Pu": 3.54}, "net_spin_moment_μB_per_formula_unit": 4.0}, "list_of_orders": [{"order": "parallel spins", "energy_meV_per_magnetic_atom": 0}, {"order": "spins opposed in half of the Pu–Pu pairs at 4.05 Å, none at 4.49 Å and none at 6.27 Å", "energy_meV_per_magnetic_atom": 0.1}, {"order": "spins opposed in all of the Pu–Pu pairs at 4.05 Å, none at 4.49 Å and none at 6.27 Å", "energy_meV_per_magnetic_atom": 0.1}, {"order": "spins opposed in half of the Pu–Pu pairs at 4.05 Å, none at 4.49 Å and all at 6.27 Å", "energy_meV_per_magnetic_atom": 0.7}, {"order": "spins opposed in all of the Pu–Pu pairs at 4.05 Å, all at 4.49 Å and none at 6.27 Å", "energy_meV_per_magnetic_atom": 1.6}]}, "structure": {"cell": {"a": 8.631, "b": 6.982, "c": 6.274}, "sites": [["Pu", "4c", 0.0491, 0.25, 0.1498], ["P", "4c", 0.3919, 0.25, 0.8147], ["O", "4c", 0.001, 0.25, 0.4939], ["O", "4c", 0.2239, 0.25, 0.881], ["O", "8d", 0.0701, 0.5774, 0.1667], ["F", "4c", 0.285, 0.25, 0.309]], "relaxed_in": "r²SCAN+U (U = 1 eV on Pu)", "starting_structure": "a guess, made by putting other elements into another crystal's structure, and relaxing or resizing it with learned potentials"}, "ground_state": {"method": "r²SCAN+U", "program": "dft", "energy_above_hull_meV_per_atom": 0}, "notes_on_the_results": {"notes": ["By their coarse meshes of k-points, the list's energies can be several meV off.", "The magnetic order is undecided, since the lowest states are too close to rank with confidence. One of them has opposed spins and no net moment, and the values are for another. The pairs that F bridges at over 140° are Pu–F–Pu at 4.49 Å (160°).", "This is the lowest state found from 14 collinear starts. The list's distances and energies, per Pu, are from rougher runs with fewer k-points, on the structure relaxed from parallel spins. The gap depends on the order: in r²SCAN+U and on the same k-points, another state, with opposed spins and no net moment, has a gap that is 0.14 eV wider. In the rougher runs, an opposed order at +1.9 meV per Pu has a gap in r²SCAN+U that is 0.30 eV wider than parallel spins'. The list leaves out further states, from +0.9 up.", "The electrons with a U may settle in several states, and this is the lowest that a search found in this cell."]}}